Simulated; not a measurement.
{"formula": "PdP2", "space_group": "C2/c", "property": "quasiparticle band gap", "method": {"name": "G₀W₀ from r²SCAN with the DFT code's correction for the incomplete basis, without phonons or spin–orbit coupling, but for the values that name the coupling", "program": "The DFT code, with the basis correction from", "known_error": "In our tests on 13 compounds of Ru, Pd, Os, Ir or Pt, G₀W₀ from r²SCAN with the basis correction and the self-energy's diagonal alone missed 8 measured band gaps by 0.1 eV on average (by 13% in the median) and by 0.3 at worst, and was too wide in 5 and too narrow in 3. It lay from 0.12 eV below to 0.54 eV above the 5 measured optical gaps, which excitons can lower, and differed from them by 10% in the median. Spin–orbit coupling was included in those tests."}, "notes": ["For the gap with spin–orbit coupling, each band edge is moved as the coupling moves it in r²SCAN.", "Coordinates of k are in the reciprocal axes of the conventional cell."], "structure": {"cell": {"a": 6.894, "b": 5.864, "c": 5.887, "beta": 121.67}, "sites": [["Pd", "4c", 0.25, 0.25, 0], ["P", "8f", 0.1862, 0.1241, 0.334]], "relaxed_in": "r²SCAN", "starting_structure": "a calculated one from the Materials Project"}, "values": {"band_gap_eV": 0.81, "gap_type": "indirect", "valence_top_at": "near k = (0.16, 0.38, −0.13)", "conduction_bottom_at": "near k = (0.53, 0, −0.68)", "least_direct_gap_eV": 1.18, "least_direct_gap_at": "near k = (0.54, 0, −0.64)", "numerical_error_eV": 0.27, "quasiparticle_weight_at_valence_top": 0.75, "quasiparticle_weight_at_conduction_bottom": 0.79, "gap_between_the_same_states_in_r²SCAN_eV": 0.57, "gap_between_the_same_states_with_bare_exchange_eV": 5.1, "band_gap_with_spin_orbit_eV": 0.8, "least_direct_gap_with_spin_orbit_eV": 1.17}, "measured": ["Measured: band gap 0.65 eV."], "ground_state": {"method": "r²SCAN", "program": "dft", "energy_above_hull_meV_per_atom": 0, "band_gap_eV": 0.56, "magnetic_order": "none"}, "notes_on_the_results": {"notes": ["On 144 k-points, with the screening and the empty bands cut off at 100 eV, G₀W₀'s gap is an unconverged 0.48 eV between the final edge states. Extrapolating the mesh, from 75 and 144 points, changes that by 0.00 eV. The DFT code's own correction for the incomplete basis, taken from two further runs on that finer mesh, one without it and one with it and with the program's own choice of bands and screening cutoff, changes it by +0.33 eV. An edge lies between the mesh's points, where the correction is interpolated. The numerical error is about ±0.27 eV, mostly from the basis. The basis's share of that error isn't measured for this crystal, but is taken as 40% of the correction, and at least 0.25 eV.", "The compact d levels of Pd converge very slowly with the basis in GW, so where they form a band edge, the gap rests on the DFT code's correction for that basis, and may be off by a few tenths of an eV. Its accuracy isn't established for Pd, where the error may be larger.", "Spin–orbit coupling changes r²SCAN's gap by under 0.02 eV.", "As is usual, this G₀W₀ takes only the self-energy's diagonal, and linearises the quasiparticle equation. The weights Z are from the runs without the basis correction.", "The DFT code gives the quasiparticle levels and their correction for the basis, and our own scripts extrapolate them in k-points and interpolate them onto a denser mesh of k-points."]}, "run_times": {"this_property": ["G₀W₀@r²SCAN quasiparticle energies with their ground state (6 atoms, 75 k-points, 258 bands, 100 eV screening cutoff): 38 s on 4 vCPUs (AMD EPYC).", "G₀W₀@r²SCAN quasiparticle energies with their ground state (6 atoms, 144 k-points, 258 bands, 100 eV screening cutoff): 20 s on 16 vCPUs (AMD EPYC).", "r²SCAN single point with band energies, 2 runs (6 atoms, 216 k-points): 7 s (bands at 5 k-points) and 8 s (bands at 64 k-points) on 4 vCPUs (AMD EPYC).", "G₀W₀@r²SCAN quasiparticle energies without the basis correction, with their ground state (6 atoms, 144 k-points, 258 bands, 100 eV screening cutoff): 2.8 min on 4 vCPUs (Intel Xeon).", "G₀W₀@r²SCAN quasiparticle energies with the basis correction, with their ground state (6 atoms, 144 k-points, 171 bands, 100 eV screening cutoff): 2.7 min on 4 vCPUs (Intel Xeon).", "r²SCAN+SOC single point with band energies (6 atoms, 144 k-points, with a search for the band edges over many further k-points): 8 s on 16 vCPUs (AMD EPYC).", "Together these used 33 vCPU-minutes."]}}